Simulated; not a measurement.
{"material": "amorphous SiO₂/largely crystalline HfO₂ with an oxide layer of 75% Nb and 25% Sc", "family": "dipole layers between amorphous silica and largely crystalline hafnia", "design": {"dopant": "Sc", "codopant": "Nb", "share": 75}, "added_cations_1e14_per_cm2": {"Nb": 5.44, "Sc": 1.81}, "method": "Learned potentials made this structure. NEP89 quenched the two films, and PET-MAD relaxed them, and then, with every mass set to 25 u, melted the middle of the stack at 5000 K, held it at 3200 K for 4.5 ps, cooled it to 1400 K in 9 ps and then to 100 K, and relaxed it. r²SCAN at 500 eV (PAW, Γ point, dipole correction) then relaxed it for up to 12 steps, towards 0.12 eV/Å. Atoms tagged 0 stayed where the potentials put them, and those tagged 2 moved as one body. The undoped stacks' and crystalline oxides' values were calculated beforehand in the DFT code, with the same PAW files. A threshold shift is the vacuum step of a blank, which is the same stack with a layer of HfO₂, less this stack's.", "check_against_measurements": "This method missed its check: for six elements, differences between mean shifts were 0.32 V off, where 0.25 was allowed and predicting no change gives 0.44. That supports a large change's direction, and not its size. The other quantities are unchecked. No measured shift was compared for Nb. Measured with Sc alone, in other stacks: −0.05 V for a whole film of its oxide, with fixed charge taken out (Adachi et al., ECS Transactions 11(4), 157, 2007).", "limits": "There is no silicon channel, gate metal or fixed charge, and the layer was put at the interface by hand. The potentials have no explicit long-range electrostatics. PET-MAD's energies favour large dipoles more than r²SCAN's do, so it probably exaggerates differences between layers. The slab's free faces can set its gap. The melt's height is fixed by an assumed volume for each oxide, which the added thickness mostly repeats.", "note": "This is one small glass. Its step scatters from glass to glass by 0.6 to 1.2 V, depending on the layer, so only the mean of many is a prediction. A state's shares are as the DFT code divides it among the atoms, and another division would give other shares.", "zero_of_the_shifts": "The blank only adds HfO₂ to HfO₂, which should shift nothing, yet its vacuum step lies 0.26 ± 0.05 V from that of the stack with no layer, for an unknown cause. So the zero of these shifts is unsure by about that much, and those from the blank were mostly more negative than the measured ones. This layer's mean shift is negative from the blank and positive from the stack with no layer, so the calculation doesn't show which way it moves a threshold.", "threshold_shift_of_all_cells_V": {"mean": -0.205, "standard_error": 0.066, "cells": 126, "mean_from_the_stack_with_no_layer": 0.056}, "r2SCAN": {"vacuum_step_hafnia_less_silica_eV": -0.86, "slab_gap_eV": 3.274, "highest_filled_state_shares": {"O": 0.95, "Si": 0.0, "Hf": 0.05, "Sc": 0.0, "Nb": 0.0}, "lowest_empty_state_shares": {"O": 0.35, "Si": 0.0, "Hf": 0.07, "Sc": 0.01, "Nb": 0.58}, "threshold_shift_V": 0.406, "largest_force_left_eV_per_angstrom": 0.112, "dopants": {"Nb": {"effective_coordination_number": 4.78, "oxygen_bond_angstrom": 1.927, "share_of_its_oxygens_on_Si": 0.27, "share_of_its_oxygens_on_Hf": 0.5}, "Sc": {"effective_coordination_number": 4.66, "oxygen_bond_angstrom": 2.072, "share_of_its_oxygens_on_Si": 0.22, "share_of_its_oxygens_on_Hf": 0.44}}, "Si_O_Si_bridges": 42, "oxygens_on_one_Si": 12, "O_O_bonds": 0}, "structure_from_the_learned_potentials": {"cell_angstrom": [10.5, 10.5, 30.0], "elements": "O O Si Si Si O O O Si O O Si O O Si O Si O Si Si O O O O O Si O Si O O O O Si O Si Si O O Si O O O O Si O O O O O O Si O O Si O O O O O O Si O Si O Si Si O O O Si Si O O O O O O O Hf O O Hf O Hf O Hf Hf O Hf O Hf Hf O O Hf O O O Hf O O O O O O Hf O O Hf O O Hf O O Hf O Hf O Hf O Hf Hf Hf O Hf O Hf O O O Hf O O O O O O O O O Hf O O Hf O O Sc O Nb O O O Nb Nb Nb Sc O O O O Nb O O O O O O O O Nb", "tags": "11100011100110011011101000011110000000100010011110101111001111101011100022111121112122111221121122212221122111211111211112212211121212112211111211111111111111111111111111", "positions_angstrom": [[6.453, 0.535, 11.055], [9.566, 1.008, 10.873], [1.638, 6.158, 11.271], [5.177, 0.056, 7.052], [10.236, 8.836, 7.438], [8.065, 0.122, 8.751], [2.363, 4.792, 11.768], [2.098, 10.138, 10.382], [6.522, 0.364, 12.655], [1.141, 4.42, 7.832], [4.697, 5.555, 5.872], [3.068, 3.753, 10.736], [5.33, 1.229, 13.402], [2.021, 5.082, 5.467], [1.091, 3.98, 6.265], [2.665, 7.396, 11.055], [2.513, 8.972, 11.432], [6.965, 6.523, 7.015], [9.179, 10.182, 9.919], [5.788, 3.98, 9.708], [1.06, 6.066, 9.743], [5.476, 10.496, 8.615], [7.959, 6.918, 9.393], [4.266, 1.364, 6.653], [8.49, 2.088, 7.022], [3.159, 6.142, 5.997], [2.283, 10.496, 5.682], [5.652, 1.07, 9.786], [8.864, 9.123, 11.123], [2.08, 2.444, 10.579], [4.032, 9.283, 11.906], [9.384, 10.019, 6.642], [2.674, 8.983, 6.195], [4.204, 9.258, 6.773], [2.622, 1.268, 6.665], [8.585, 3.684, 6.679], [8.774, 4.814, 7.859], [2.877, 6.382, 7.585], [2.575, 1.069, 9.807], [6.706, 0.15, 6.446], [2.934, 7.616, 5.314], [1.292, 8.655, 7.027], [4.678, 3.68, 10.911], [8.154, 0.487, 7.173], [1.854, 2.555, 6.087], [6.382, 9.288, 12.966], [3.15, 4.529, 9.324], [2.726, 10.336, 14.443], [6.825, 4.915, 10.522], [9.471, 7.399, 7.245], [8.6, 6.155, 15.839], [7.084, 4.106, 6.088], [5.835, 7.339, 11.214], [9.255, 3.714, 14.429], [6.312, 2.485, 9.326], [7.249, 7.053, 15.743], [10.009, 3.853, 5.832], [5.543, 4.683, 8.235], [1.187, 8.934, 12.393], [9.951, 6.846, 16.354], [7.157, 6.478, 10.759], [4.629, 7.537, 13.743], [9.422, 1.375, 12.516], [2.164, 1.002, 8.225], [5.226, 8.258, 12.444], [2.068, 5.464, 8.648], [0.211, 3.699, 15.209], [4.115, 1.259, 10.17], [5.233, 2.488, 16.015], [8.352, 6.4, 7.878], [6.032, 5.204, 6.762], [10.206, 9.215, 9.019], [9.392, 3.262, 23.042], [1.886, 10.123, 22.423], [7.789, 8.783, 20.963], [2.226, 4.894, 16.822], [4.943, 10.246, 15.737], [5.042, 5.636, 21.79], [3.328, 8.523, 22.872], [9.718, 10.117, 18.648], [9.683, 1.6, 20.965], [8.869, 8.37, 19.336], [9.97, 8.606, 24.686], [5.789, 3.593, 21.546], [1.916, 1.528, 24.348], [3.097, 1.486, 22.685], [6.869, 3.353, 16.848], [5.353, 4.92, 17.358], [6.201, 6.799, 17.418], [4.146, 3.305, 22.838], [8.703, 1.344, 22.837], [0.645, 0.03, 20.779], [1.941, 8.825, 17.508], [6.827, 4.679, 23.582], [5.983, 10.432, 21.685], [9.94, 6.655, 19.142], [9.783, 6.956, 22.801], [7.229, 7.669, 24.613], [5.954, 6.543, 23.661], [9.664, 8.51, 13.959], [9.897, 10.098, 22.547], [1.521, 3.478, 22.548], [1.997, 8.574, 24.502], [6.836, 1.937, 22.162], [7.262, 8.771, 17.94], [0.643, 6.849, 24.262], [1.74, 6.738, 22.563], [4.611, 1.305, 21.004], [6.024, 7.288, 20.719], [2.395, 4.984, 20.676], [1.909, 4.954, 24.571], [3.481, 1.658, 19.323], [2.112, 1.74, 20.983], [2.528, 1.266, 17.18], [9.177, 1.755, 18.713], [7.283, 0.598, 19.82], [8.736, 5.166, 22.803], [8.88, 5.312, 14.46], [0.984, 3.415, 20.444], [0.014, 1.848, 17.005], [1.077, 6.722, 20.53], [3.04, 5.099, 22.862], [0.528, 3.311, 24.242], [7.363, 6.664, 19.238], [8.399, 8.466, 23.208], [9.912, 1.346, 24.53], [3.462, 8.413, 18.945], [10.218, 5.043, 21.051], [10.132, 3.634, 18.93], [7.396, 10.259, 23.206], [3.606, 4.969, 18.634], [9.933, 5.137, 24.583], [2.95, 8.006, 20.908], [5.413, 8.314, 22.424], [7.429, 6.774, 22.221], [0.213, 8.588, 20.482], [3.958, 6.69, 23.923], [4.324, 10.447, 23.11], [7.613, 4.469, 21.029], [5.303, 9.147, 19.927], [8.672, 4.961, 19.379], [7.676, 3.233, 18.703], [2.469, 10.233, 19.428], [0.704, 10.196, 24.136], [7.562, 1.232, 17.266], [2.663, 2.546, 15.068], [3.827, 8.561, 15.203], [4.838, 0.71, 18.226], [6.534, 0.011, 18.257], [0.094, 0.651, 13.379], [9.431, 2.972, 12.969], [4.683, 3.547, 19.746], [4.294, 1.274, 14.997], [9.614, 7.836, 12.311], [0.954, 9.664, 14.298], [1.332, 6.926, 16.697], [0.716, 1.367, 19.194], [8.054, 3.071, 15.305], [2.214, 6.673, 18.746], [1.876, 7.932, 15.028], [1.526, 3.094, 16.411], [4.494, 7.86, 17.057], [2.33, 3.296, 18.718], [0.28, 10.028, 15.993], [7.99, 0.848, 13.077], [8.061, 5.176, 17.121], [4.752, 6.634, 19.254], [0.402, 6.438, 12.24], [8.171, 6.664, 12.023], [1.115, 0.11, 17.636]]}, "structure_after_r2SCAN": {"cell_angstrom": [10.5, 10.5, 30.0], "elements": "O O Si Si Si O O O Si O O Si O O Si O Si O Si Si O O O O O Si O Si O O O O Si O Si Si O O Si O O O O Si O O O O O O Si O O Si O O O O O O Si O Si O Si Si O O O Si Si O O O O O O O Hf O O Hf O Hf O Hf Hf O Hf O Hf Hf O O Hf O O O Hf O O O O O O Hf O O Hf O O Hf O O Hf O Hf O Hf O Hf Hf Hf O Hf O Hf O O O Hf O O O O O O O O O Hf O O Hf O O Sc O Nb O O O Nb Nb Nb Sc O O O O Nb O O O O O O O O Nb", "tags": "11100011100110011011101000011110000000100010011110101111001111101011100022111121112122111221121122212221122111211111211112212211121212112211111211111111111111111111111111", "positions_angstrom": [[6.512, 0.513, 11.03], [9.651, 0.934, 10.857], [1.661, 6.119, 11.267], [5.177, 0.056, 7.052], [10.236, 8.836, 7.438], [8.065, 0.122, 8.751], [2.362, 4.743, 11.761], [2.159, 10.065, 10.32], [6.615, 0.29, 12.623], [1.141, 4.42, 7.832], [4.697, 5.555, 5.872], [3.068, 3.715, 10.722], [5.425, 1.136, 13.392], [2.021, 5.082, 5.467], [1.091, 3.98, 6.265], [2.734, 7.319, 11.044], [2.561, 8.902, 11.376], [6.965, 6.523, 7.015], [9.174, 10.152, 9.912], [5.788, 3.959, 9.693], [1.068, 6.073, 9.741], [5.476, 10.496, 8.615], [7.975, 6.898, 9.394], [4.266, 1.364, 6.653], [8.49, 2.088, 7.022], [3.159, 6.142, 5.997], [2.283, 10.496, 5.682], [5.668, 1.054, 9.793], [8.83, 9.079, 11.092], [2.092, 2.4, 10.569], [4.061, 9.232, 11.89], [9.384, 10.019, 6.642], [2.674, 8.983, 6.195], [4.204, 9.258, 6.773], [2.622, 1.268, 6.665], [8.585, 3.684, 6.679], [8.774, 4.814, 7.859], [2.877, 6.382, 7.585], [2.598, 1.03, 9.802], [6.706, 0.15, 6.446], [2.934, 7.616, 5.314], [1.292, 8.655, 7.027], [4.679, 3.657, 10.893], [8.154, 0.487, 7.173], [1.854, 2.555, 6.087], [6.448, 9.213, 12.897], [3.137, 4.509, 9.32], [2.784, 10.168, 14.432], [6.838, 4.875, 10.504], [9.471, 7.399, 7.245], [8.75, 5.961, 15.747], [7.084, 4.106, 6.088], [5.835, 7.307, 11.145], [9.406, 3.56, 14.365], [6.306, 2.467, 9.307], [7.374, 6.799, 15.599], [10.009, 3.853, 5.832], [5.543, 4.683, 8.235], [1.209, 8.861, 12.295], [10.054, 6.704, 16.315], [7.153, 6.437, 10.736], [4.698, 7.452, 13.692], [9.533, 1.257, 12.499], [2.164, 1.002, 8.225], [5.263, 8.205, 12.404], [2.068, 5.464, 8.648], [0.308, 3.535, 15.228], [4.134, 1.22, 10.204], [5.288, 2.188, 16.088], [8.352, 6.4, 7.878], [6.032, 5.204, 6.762], [10.206, 9.215, 9.019], [9.54, 2.928, 22.868], [2.034, 9.788, 22.249], [7.937, 8.493, 20.806], [2.395, 4.706, 16.703], [5.071, 10.01, 15.631], [5.174, 5.29, 21.62], [3.477, 8.189, 22.698], [9.936, 9.808, 18.54], [9.804, 1.28, 20.791], [9.006, 8.066, 19.188], [10.119, 8.272, 24.512], [5.926, 3.232, 21.37], [2.065, 1.193, 24.174], [3.246, 1.152, 22.511], [6.977, 3.116, 16.709], [5.505, 4.657, 17.199], [6.344, 6.522, 17.268], [4.294, 2.97, 22.664], [8.852, 1.009, 22.663], [0.783, -0.295, 20.596], [2.266, 8.631, 17.22], [6.976, 4.344, 23.408], [6.128, 10.083, 21.518], [10.056, 6.338, 19.034], [9.931, 6.622, 22.627], [7.378, 7.335, 24.439], [6.102, 6.208, 23.487], [9.674, 8.392, 13.9], [10.045, 9.763, 22.373], [1.67, 3.144, 22.374], [2.146, 8.24, 24.328], [6.989, 1.588, 21.958], [7.449, 8.484, 17.758], [0.791, 6.515, 24.088], [1.888, 6.404, 22.389], [4.775, 0.986, 20.832], [6.142, 6.938, 20.562], [2.528, 4.676, 20.458], [2.057, 4.619, 24.397], [3.645, 1.376, 19.157], [2.29, 1.447, 20.792], [2.707, 1.006, 17.052], [9.283, 1.434, 18.572], [7.453, 0.287, 19.532], [8.885, 4.832, 22.629], [9.079, 5.161, 14.364], [1.11, 3.094, 20.266], [0.19, 1.547, 16.842], [1.212, 6.422, 20.372], [3.188, 4.765, 22.688], [0.677, 2.977, 24.068], [7.487, 6.378, 19.085], [8.547, 8.131, 23.034], [10.061, 1.012, 24.356], [3.645, 8.179, 18.795], [10.354, 4.701, 20.895], [10.237, 3.316, 18.757], [7.544, 9.925, 23.032], [3.703, 4.717, 18.463], [10.081, 4.802, 24.409], [3.104, 7.71, 20.752], [5.562, 7.98, 22.25], [7.577, 6.446, 22.042], [0.344, 8.263, 20.34], [4.107, 6.355, 23.749], [4.473, 10.112, 22.936], [7.732, 4.135, 20.847], [5.474, 8.799, 19.8], [8.797, 4.658, 19.215], [7.786, 2.927, 18.526], [2.522, 9.918, 19.293], [0.853, 9.862, 23.962], [7.693, 0.944, 17.038], [2.769, 2.36, 14.976], [3.864, 8.384, 15.187], [4.881, 0.178, 18.142], [6.661, -0.299, 17.977], [0.17, 0.5, 13.377], [9.619, 2.851, 12.907], [4.788, 3.212, 19.548], [4.363, 1.056, 14.961], [9.591, 7.758, 12.25], [1.022, 9.458, 14.227], [1.47, 6.696, 16.54], [0.847, 1.112, 19.041], [8.15, 2.916, 15.154], [2.321, 6.481, 18.578], [1.913, 7.706, 14.826], [1.662, 2.859, 16.354], [4.67, 7.601, 16.934], [2.44, 3.014, 18.503], [0.332, 9.721, 15.937], [8.083, 0.765, 13.043], [8.226, 4.938, 17.001], [4.86, 6.33, 19.099], [0.405, 6.39, 12.207], [8.144, 6.593, 12.018], [1.268, -0.153, 17.491]]}, "run_times": ["melt and quench of 2 cells with the learned potential PET-MAD, 64 runs (170 atoms): 2,147 to 6,907 s each on 4 vCPUs (AMD EPYC, Intel Xeon).", "r²SCAN relaxation, 126 runs (170 atoms): 148 to 974 s each on 16 vCPUs (AMD EPYC, Intel Xeon).", "HSE06 single point, 4 runs (170 atoms): 543 to 800 s each on 16 vCPUs (AMD EPYC, Intel Xeon)."]}